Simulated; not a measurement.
{"formula": "La6CuAl", "space_group": "I4/mmm", "property": "optical response and colour of a metal", "method": {"name": "r²SCAN", "program": "dft", "known_error": "In our tests on 21 metals, its reflectance near 633 nm missed the measured one by 4 percentage points in the median, but by 19 to 28 in copper, TiN and AuAl₂, and in an earlier test by 38 in VN."}, "notes": ["The spectrum is that of independent particles, without local fields or spin–orbit coupling. The free electrons' damping isn't calculated, but taken as 0.1 eV. The transitions between bands are smeared by 0.1 eV, and their lifetimes, which would smooth peaks and dips, are left out.", "A reflectance is a flat surface's at normal incidence, and the colour is that of its mirror reflection in daylight. They and ε are means over polarisations. The film is free-standing and has that mean ε, and the sunlight is AM1.5G. The sphere is far smaller than the wavelength, and a value for a range is a mean over photon energy.", "These are the figures of the magnetic order that is given, and can change much with that order. The plasma energy and colour can be far off if the moments are false. r²SCAN misplaces the f levels of La, so the transitions from or to them are unreliable.", "The lowest plasmon is taken as the first energy at which ε₁ rises through zero with an ε₂ under 2, or under 5 if that zero is sharp. The strongest peak of energy loss can lie far higher. Over 8 eV ε₁ often grazes zero, so the plasmon can be many eV wide, and another zero could have counted. Its energy hasn't been tested against measurement.", "The remaining notes are on the crystal's structure and ground state.", "r²SCAN can give a metal moments that are too large, or that the real one lacks, and can choose the wrong order."], "values": {"unscreened_plasma_energy_of_free_electrons_eV": 2.53, "least_unscreened_plasma_energy_over_polarisations_eV": 1.97, "polarisation_of_plasmon_and_onset": "across c", "lowest_plasmon_eV": 10.92, "interband_onset_eV": null, "reflectance_percent": {"450 nm": 62, "550 nm": 62, "633 nm": 64, "650 nm": 64}, "permittivity_at_633_nm": {"ε1": -8.7, "ε2": 22}, "interband_ε2": {"0.5 eV": 84, "0.75 eV": 48, "1 eV": 42, "1.25 eV": 39, "1.5 eV": 32, "2 eV": 21, "3 eV": 9.6, "5 eV": 3.8}, "plasmonic_quality_−ε1/ε2_at_633_nm": 0.39, "colour_CIELAB": {"L*": 83, "a*": 1, "b*": 0, "C*": 1}, "sunlight_absorbed_by_an_opaque_piece_percent": 36, "daylight_through_a_10_nm_film_percent": 22, "width_of_hyperbolic_range_eV": 0.0, "absorption_of_a_small_sphere_in_water_um2_per_um3": {"400 to 700 nm": 17, "700 to 1350 nm": 4.1}, "mean_interband_ε2_from_800_to_2500_nm": 45}, "structure": {"cell": {"a": 5.451, "c": 17.44}, "sites": [["La", "4e", 0, 0, 0.255], ["La", "8g", 0, 0.5, 0.0998], ["Cu", "2a", 0, 0, 0], ["Al", "2b", 0, 0, 0.5]], "relaxed_in": "r²SCAN", "starting_structure": "a calculated one from the Alexandria database"}, "ground_state": {"method": "r²SCAN", "program": "dft", "energy_above_hull_meV_per_atom": 54, "magnetic_order": "antiferromagnetic"}, "notes_on_the_results": {"notes": ["The free electrons' plasma energy is 2.53 eV (2.8 across c and 2.0 along c). The plasmon is given for light polarised across c, where the crystal conducts best. With the transitions between bands, the lowest plasmon lies at 10.92 eV, where that polarisation's ε₁ rises through zero and ε₂, with the free electrons' part, is 0.61.", "For light polarised across c, the ε₂ of the transitions between bands is already over 1 at 0.3 eV, the lowest energy that is looked at, so no onset is given. A clear window, in which it stays under 1 just above the plasmon, is looked for only where the plasmon lies under 5 eV.", "The absorption of a small sphere of it in water has no strong, clear peak between 0.5 and 5 eV, but rises to 140 μm² per μm³ by 5 eV. The sphere's plasmon needs ε₁ near −3.5 and a small ε₂.", "From 0.64 eV to 1.47 eV, ε₁ is negative for one polarisation and positive for another. But to count as hyperbolic it has to be larger in size than ε₂ in both, and no such range is 0.05 eV wide. Within that stretch it comes nearest at 0.76 eV, where ε is −8.4 + 52i across c and 6.7 + 41i along c."]}, "run_times": {"this_property": ["r²SCAN single point with independent-particle optics (8 atoms, 392 k-points, 196-point k-mesh for the optics, 187 bands, k·p interpolation between the k-points, spin-polarised): 5.6 min on 4 vCPUs (AMD EPYC)."]}}